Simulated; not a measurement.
{"formula": "Rb2PtBr3Cl", "space_group": "Amm2", "property": "relaxed structure and formation energy", "method": {"name": "r²SCAN+rVV10", "program": "our DFT code"}, "notes": ["A learned potential took the relaxation's first steps, and DFT finished it. No distortion of lower symmetry was looked for, except any that an order of spins or orbitals brings, so the crystal may be unstable against one.", "The values with spin–orbit coupling rest on a further run, with no atom moved. All the others leave it out. In our tests on six compounds, our DFT code and VASP differed by 0.01 eV per atom on average in the coupling's effect on the formation energy.", "The hull is built from a list of measured and predicted phases of these elements, in the same method. Most of those were relaxed by a learned potential and then loosely by DFT, which in a few left the potential's cell as it was.", "In our tests the cohesive energies of 22 transition metals missed by 0.4 eV per atom on average, and a compound carries its elements' errors in proportion.", "A label such as Br1 counts that element's sites, in the structure's order.", "The formation energy is relative to bcc Rb, fcc Pt, solid Br₂ and Cl₂ molecules.", "Our list of phases has no other structure of this formula, so none was compared.", "In our tests on compounds of Rh, Ir, Pd, Pt or Au with oxygen or a halogen, the gap in r²SCAN+rVV10 was typically 30 to 50% narrower than HSE06's, which may itself be too wide.", "With spin–orbit coupling a gap in r²SCAN+rVV10 is usually too narrow, so it needn't be nearer the real one than the gap without."], "structure": {"cell": {"a": 4.458, "b": 10.141, "c": 10.671}, "sites": [["Rb", "4d", 0, 0.2398, 0], ["Pt", "2b", 0.5, 0, 0.2498], ["Br", "2b", 0.5, 0, 0.4782], ["Br", "4e", 0.5, 0.2419, 0.2496], ["Cl", "2b", 0.5, 0, 0.0315]], "relaxed_in": "r²SCAN+rVV10", "before_relaxation": {"source": "a calculated one from the Open Quantum Materials Database", "space_group": "Amm2", "cell": {"a": 4.574, "b": 10.591, "c": 10.875}, "sites": [["Rb", "4d", 0, 0.2407, 0], ["Pt", "2b", 0.5, 0, 0.2492], ["Br", "2b", 0.5, 0, 0.475], ["Br", "4e", 0.5, 0.2326, 0.2495], ["Cl", "2b", 0.5, 0, 0.0336]]}}, "values": {"formation_energy_eV_per_atom": -1.368, "energy_above_hull_meV_per_atom": 48, "cohesive_energy_eV_per_atom": 3.3, "band_gap_eV": 1.86, "gap_is_direct": true, "least_direct_gap_eV": 1.86, "density_g_per_cm3": 4.41, "volume_Å3_per_atom": 34.46, "magnetic_order": "none", "formation_energy_with_spin_orbit_eV_per_atom": -1.356, "band_gap_with_spin_orbit_eV": 1.6, "least_direct_gap_with_spin_orbit_eV": 1.6, "dimensions_of_bonding": 3, "is_polar": true, "nearest_neighbours_Å": {"Pt–Cl": 2.33, "Pt–Br": 2.44, "Rb–Cl": 3.32}, "neighbours": {"Rb": "2 Cl at 3.32 Å and 6 Br (2 at 3.46, 2 at 3.47 and 2 at 3.48 Å) [distorted RbCl₂Br₆ cube]", "Pt": "1 Cl at 2.33 Å and 3 Br (1 at 2.44 and 2 at 2.45 Å) [PtClBr₃ square]", "Br1": "1 Pt at 2.44 Å and 4 Rb at 3.46 Å", "Br2": "1 Pt at 2.45 Å and 4 Rb (2 at 3.47 and 2 at 3.48 Å)", "Cl": "1 Pt at 2.33 Å and 4 Rb at 3.32 Å"}, "lowest_mixture_of_other_formulas": [{"formula": "Rb2PtBr6", "space_group": "Fm-3m", "share_of_atoms": 0.643, "formation_energy_eV_per_atom": -1.187, "structure_is_by_analogy": true}, {"formula": "RbCl", "space_group": "Pm-3m", "share_of_atoms": 0.286, "formation_energy_eV_per_atom": -2.282, "structure_is_from": "the Materials Project"}, {"formula": "Pt", "share_of_atoms": 0.071}], "energy_above_that_mixture_meV_per_atom": 48}, "notes_on_the_results": {"notes": ["The RbCl in the mixture lies 5 meV per atom below its usual form, which is in space group Fm-3m (COD 9009736).", "No moments survive from a start with parallel spins.", "The band gap is direct, at the zone-boundary point k = (0, 0, 1). Here k is in the reciprocal axes of the conventional cell."], "on_the_method": {"known_error": "On compounds with a large volume per atom in our tests, it missed measured formation enthalpies by 0.06 eV per atom and volumes by 1.7% on average. Its competing phases and elements may have used any of our builds. Put on one zero, their energies agreed within 0.13 meV per atom in nine of ten, but about one magnetic run in fifty ended in another state."}}, "run_times": {"relaxation_and_ground_state": ["The learned potential PET-MAD, first guess at the structure, which DFT may not use (7 atoms): 9 s on 4 vCPUs (AMD EPYC).", "Our DFT code, r²SCAN+rVV10 single point, 3 runs (7 atoms): from 9 s (24 k-points) to 18 s (168 k-points) on 4 vCPUs (Intel Xeon), summing to 44 s.", "Our DFT code, r²SCAN+rVV10 relaxation (7 atoms, 45 k-points, 7 steps): 26 s on 4 vCPUs (Intel Xeon).", "Our DFT code, r²SCAN+rVV10 single point with band energies, 2 runs (7 atoms, 45 k-points): 14 s (bands at 19 k-points) and 24 s (bands at 59 k-points) on 4 vCPUs (Intel Xeon).", "Our DFT code, r²SCAN+rVV10+SOC single point with band energies, 2 runs (7 atoms, 24 k-points): 8 s (with a search for the band edges over many further k-points) and 10 s (bands at 10 k-points) on 16 vCPUs (Intel Xeon).", "Together these used 13 vCPU-minutes."]}}